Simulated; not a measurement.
{"formula": "Mg2Nb2O7", "space_group": "C2/m", "property": "electric field gradients and quadrupole couplings", "method": {"name": "r²SCAN", "program": "dft", "known_error": "In our tests on 74 crystals, 83 quadrupole couplings of various elements lay typically 10% from the measured ones, and within 25% four times in five, though small ones can be far off."}, "notes": ["The gradients are for atoms at rest. Vzz is the tensor's principal value of largest size. A coupling is the size of eQVzz/h, for the isotope's tabulated quadrupole moment Q (Stone, IAEA, INDC(NDS)-0833, 2021). A site's number counts its element's sites in the structure's order.", "The remaining notes are on the crystal's structure and ground state.", "In a wide-gap oxide of Ti, V, Nb, Ta, Mo or W, the gap in r²SCAN is typically 0 to 15% below the measured edge of absorption, by our tests."], "caution": "Some of these results are doubtful; see the notes after them.", "values": {"sites": {"Mg": {"Vzz_1e21_V_per_m2": 1.58, "asymmetry": 0.44, "isotope": "25Mg", "quadrupole_coupling_size_MHz": 7.59, "highest_NQR_line_MHz": 2.2}, "Nb": {"Vzz_1e21_V_per_m2": 3.49, "asymmetry": 0.98, "isotope": "93Nb", "quadrupole_coupling_size_MHz": 27.0, "highest_NQR_line_MHz": 4.13}, "O1": {"Vzz_1e21_V_per_m2": -1.2, "asymmetry": 0.45, "isotope": "17O", "quadrupole_coupling_size_MHz": 0.742, "highest_NQR_line_MHz": 0.214}, "O2": {"Vzz_1e21_V_per_m2": 2.07, "asymmetry": 0.94, "isotope": "17O", "quadrupole_coupling_size_MHz": 1.28, "highest_NQR_line_MHz": 0.342}, "O3": {"Vzz_1e21_V_per_m2": 1.45, "asymmetry": 0.86, "isotope": "17O", "quadrupole_coupling_size_MHz": 0.899, "highest_NQR_line_MHz": 0.243}}}, "structure": {"cell": {"a": 6.596, "b": 8.725, "c": 5.274, "beta": 102.08}, "sites": [["Mg", "4g", 0, 0.3156, 0], ["Nb", "4i", 0.2536, 0, 0.3903], ["O", "2c", 0, 0, 0.5], ["O", "4i", 0.4394, 0, 0.7283], ["O", "8j", 0.2218, 0.1759, 0.1985]], "relaxed_in": "r²SCAN", "starting_structure": "a calculated one from the Alexandria database"}, "ground_state": {"method": "r²SCAN", "program": "dft", "energy_above_hull_meV_per_atom": 65, "magnetic_order": "none"}, "notes_on_the_results": {"notes": ["By Löwdin's projections, Nb's d orbitals hold 3.10 electrons, and dxy + dx²−y² − (dxz + dyz)/2 − dz² is +0.17, with z along the axis of Vzz. These counts move charge from anions to cations, so they compare only between sites with like neighbours, and to about 0.03 electron. A positive imbalance makes Vzz more positive, but uneven p orbitals, which aren't counted, often outweigh it.", "Where the asymmetry is near 1, Vzz's sign and axis say little.", "The remaining notes are on the crystal's structure and ground state.", "Another structure of this formula, one built by analogy with a form of Mg₂V₂O₇, in space group P-1, lies 20 meV per atom below the crystal."]}, "run_times": {"this_property": ["r²SCAN single point with electric field gradients (11 atoms, 288 k-points): 16 s on 4 vCPUs (AMD EPYC).", "r²SCAN single point (11 atoms, 288 k-points): 19 s on 4 vCPUs (AMD EPYC).", "Together these used 2.3 vCPU-minutes."]}}